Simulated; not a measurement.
{"formula": "La7Ir3", "space_group": "P6_3mc", "property": "relaxed structure and formation energy", "method": {"name": "r²SCAN", "program": "our DFT code", "known_error": "On alloys and other crystals with few anions or none in our tests, it missed measured formation enthalpies by 0.05 eV per atom and volumes by 1.5% on average. Its competing phases and elements may have used one too. Put on one zero, their energies agreed within 0.13 meV per atom in nine of ten, but about one magnetic run in fifty ended in another state."}, "notes": ["A learned potential took the relaxation's first steps, and DFT finished it. No distortion of lower symmetry was looked for, except any that an order of spins or orbitals brings, so the crystal may be unstable against one.", "The values with spin–orbit coupling rest on a further run, with no atom moved. All the others leave it out. In our tests on six compounds, our DFT code and VASP differed by 0.01 eV per atom on average in the coupling's effect on the formation energy.", "The hull is built from a list of measured and predicted phases of these elements, in the same method. Most of those were relaxed by a learned potential and then loosely by DFT, which in a few left the potential's cell as it was.", "In our tests the cohesive energies of 22 transition metals missed by 0.4 eV per atom on average, and a compound carries its elements' errors in proportion.", "The states at the Fermi level are averaged over about 0.1 eV.", "A label such as La1 counts that element's sites, in the structure's order.", "The formation energy is relative to double hcp La and fcc Ir."], "values": {"formation_energy_eV_per_atom": -0.636, "energy_above_hull_meV_per_atom": 0, "cohesive_energy_eV_per_atom": 5.52, "band_gap_eV": 0.0, "states_at_fermi_level_per_eV_per_atom": 1.05, "unenhanced_sommerfeld_coefficient_mJ_per_K2_per_mol_of_atoms": 2.48, "density_g_per_cm3": 8.7, "volume_Å3_per_atom": 29.56, "magnetic_order": "none", "formation_energy_with_spin_orbit_eV_per_atom": -0.621, "band_gap_with_spin_orbit_eV": 0.0, "states_at_fermi_level_with_spin_orbit_per_eV_per_atom": 1.0, "dimensions_of_bonding": 3, "is_polar": true, "nearest_neighbours_Å": {"La–Ir": 2.89}, "neighbours": {"La1": "3 Ir at 2.95 Å and 9 La (3 at 3.60, 3 at 3.76 and 3 at 4.00 Å)", "La2": "4 Ir (2 at 2.91, 1 at 3.25 and 1 at 3.71 Å) and 11 La at 3.77 to 4.00 Å", "La3": "4 Ir (2 at 2.89 and 2 at 3.65 Å, the nearest two 101° apart) and 10 La at 3.56 to 3.95 Å", "Ir": "9 La (6 at 2.89 to 3.25 and 3 at 3.65 to 3.71 Å)"}, "lowest_mixture_of_other_formulas": [{"formula": "La5Ir2", "space_group": "C2/c", "share_of_atoms": 0.7, "formation_energy_eV_per_atom": -0.608, "structure_is_from": "the Materials Project"}, {"formula": "La2Ir", "space_group": "Pnma", "share_of_atoms": 0.3, "formation_energy_eV_per_atom": -0.685, "structure_is_from": "Alexandria"}], "energy_above_that_mixture_meV_per_atom": -5}, "measured": ["The measured Debye temperature is 163 K, from the low-temperature heat capacity, on a single crystal (Mayoh et al., arXiv:2111.09239, 2021).", "The measured superconducting critical temperature is 2.37 K, by heat capacity, on a single crystal (Mayoh et al., arXiv:2111.09239, 2021).", "The measured Sommerfeld coefficient is 49.6 mJ/K² per mole of formula units, below 5 K, by heat capacity, on a single crystal (Mayoh et al., arXiv:2111.09239, 2021).", "Measured: Sommerfeld coefficient 4.96 mJ/(K² mol of atoms) (below 5 K, by heat capacity, on a single crystal).", "Measured: band gap 0 eV (D10_2, a metal, no gap)."], "structure": {"cell": {"a": 10.156, "c": 6.619}, "sites": [["La", "2b", "1/3", "2/3", 0], ["La", "6c", 0.1257, 0.8743, 0.246], ["La", "6c", 0.463, 0.537, 0.5488], ["Ir", "6c", 0.187, 0.813, 0.7822]], "relaxed_in": "r²SCAN", "before_relaxation": {"source": "a calculated one from the Materials Project", "space_group": "P6_3mc", "cell": {"a": 10.284, "c": 6.48}, "sites": [["La", "2b", "1/3", "2/3", 0], ["La", "6c", 0.1255, 0.8745, 0.2174], ["La", "6c", 0.4599, 0.5401, 0.5273], ["Ir", "6c", 0.1889, 0.8111, 0.7794]]}}, "notes_on_the_results": {"notes": ["Another structure of this formula, one built by analogy with a form of La₇Ru₃, in space group Pnma, lies 1 meV per atom below the crystal, which counts as a tie, and its volume is about 3% larger.", "The relaxed crystal is itself among the listed phases, one from the Materials Project, and the Materials Project or the COD lists a sample in its space group.", "No lower state came from starting with parallel or opposed spins."]}, "run_times": {"relaxation_and_ground_state": ["Our DFT code, r²SCAN single point, 2 runs (20 atoms): 50 s (96 k-points, light settings) and 3.4 min (36 k-points, spin-polarised) on 4 vCPUs (AMD EPYC).", "Our DFT code, r²SCAN single point, 19 runs (20 atoms): from 38 s to 4.2 min (both of those: 96 k-points, spin-polarised, light settings) on 16 vCPUs (AMD EPYC), summing to 27 min.", "Our DFT code, r²SCAN relaxation (20 atoms, 96 k-points, 6 steps): 47 s on 16 vCPUs (AMD EPYC).", "Our DFT code, r²SCAN single point with band energies (20 atoms, 96 k-points, bands at 68 k-points): 68 s on 16 vCPUs (AMD EPYC).", "Our DFT code, r²SCAN single point with density of states (20 atoms, 45 k-points, 360-point k-mesh for the density of states): 43 s on 16 vCPUs (AMD EPYC).", "Our DFT code, r²SCAN+SOC single point with density of states (20 atoms, 45 k-points, 360-point k-mesh for the density of states): 1.8 min on 16 vCPUs (AMD EPYC).", "Together these used 8.6 vCPU-hours."]}}